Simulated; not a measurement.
{"series": "Wurtzites with 4 La on cation sites, in a cell of 48 formula units, as a film at +3% strain", "what_changes": "the host", "about": "These values are gathered from the members' own records, and the series may have further members that aren't given here. A pair of members is compared in the methods that have both. The methods disagree on it if two put it in opposite orders, each by more than any stated margin, and it's otherwise too close to tell if one is within that margin. Signs are counted likewise. A percentage is null where the mean size is within the margin. Agreement between methods doesn't show that they're right.", "quantities": [{"quantity": "the wurtzite phase's gap, in eV", "methods_and_checks": ["DFT, from structures that the learned potential PET-MAD proposed. Each semilocal functional has its own relaxations, and any other method is a single point on those of r²SCAN+rVV10. A film is a bulk cell, strained from its own composition's stress-free wurtzite phase. The gap counts a defect's level. The nearest checks against measurements follow. The HSE06 gap, against AlScN, AlBN, AlYN and ZnMgO films: 12% off on 13 values (mark 10%); the changes are 39% off; 7 of 8 go the right way. This missed our marks."], "members": [{"member": "AlN", "r²SCAN+rVV10": 3.3, "r²SCAN": 3.32, "PBEsol": 2.69, "LDA": 2.86, "HSE06": 4.1}, {"member": "GaN", "r²SCAN+rVV10": 1.74, "r²SCAN": 1.74, "PBEsol": 1.31, "LDA": 1.49, "HSE06": 2.63}, {"member": "Al0.75Sc0.25N", "r²SCAN+rVV10": 2.76, "r²SCAN": 2.79, "PBEsol": 2.37, "LDA": 2.32, "HSE06": 3.58}, {"member": "Al0.67Sc0.33N", "r²SCAN+rVV10": 2.75, "r²SCAN": 2.8, "PBEsol": 2.32, "LDA": 2.26, "HSE06": 3.58}], "agreement": {"margin": 0.03, "all methods": {"on_each_member's_sign": {"agree": 4, "disagree": 0}, "on_each_pair's_order": {"agree": 5, "disagree": 0, "too_close_to_tell": 1}}, "r²SCAN against r²SCAN+rVV10": {"on_each_member's_sign": {"agree": 4, "disagree": 0}, "on_each_pair's_order": {"agree": 5, "disagree": 0, "too_close_to_tell": 1}, "mean_difference": 0.025, "mean_absolute_difference_as_percent_of_the_mean_size": 0.9, "mean_absolute_difference_in_changes_between_members_as_percent_of_their_mean_size": 3.4}, "PBEsol against r²SCAN+rVV10": {"on_each_member's_sign": {"agree": 4, "disagree": 0}, "on_each_pair's_order": {"agree": 5, "disagree": 0, "too_close_to_tell": 1}, "mean_difference": -0.465, "mean_absolute_difference_as_percent_of_the_mean_size": 17.6, "mean_absolute_difference_in_changes_between_members_as_percent_of_their_mean_size": 14.1}, "LDA against r²SCAN+rVV10": {"on_each_member's_sign": {"agree": 4, "disagree": 0}, "on_each_pair's_order": {"agree": 5, "disagree": 0, "too_close_to_tell": 1}, "mean_difference": -0.405, "mean_absolute_difference_as_percent_of_the_mean_size": 15.4, "mean_absolute_difference_in_changes_between_members_as_percent_of_their_mean_size": 15.4}, "HSE06 against r²SCAN+rVV10": {"on_each_member's_sign": {"agree": 4, "disagree": 0}, "on_each_pair's_order": {"agree": 5, "disagree": 0, "too_close_to_tell": 1}, "mean_difference": 0.835, "mean_absolute_difference_as_percent_of_the_mean_size": 31.7, "mean_absolute_difference_in_changes_between_members_as_percent_of_their_mean_size": 6.0}}}, {"quantity": "the barrier to uniform reversal by the layered hexagonal structure, in meV per formula unit", "methods_and_checks": ["DFT, from structures that the learned potential PET-MAD proposed. Each semilocal functional has its own relaxations, and any other method is a single point on those of r²SCAN+rVV10. A film is a bulk cell, strained from its own composition's stress-free wurtzite phase. A barrier is its top over the starting state, so it leaves out the larger climb from any lower structure on the way. Barriers have no measured values. The nearest checks against measurements follow, for r²SCAN+rVV10. The steepest slope of a uniform reversal's energy against its polarisation, in stress-free cells, against alloy films' coercive fields: 4.0 times as large on 9 values (mark 50%). This missed our marks. In clamped AlScN it's 6 times. Films switch by nuclei and moving walls. That slope's relative changes, against those of coercive fields: the changes are 39% off; 12 of 14 go the right way. This met our marks."], "members": [{"member": "AlN", "r²SCAN+rVV10": 265.0, "r²SCAN": 270.2, "PBEsol": 225.9, "LDA": 230.4, "HSE06": 260.8}, {"member": "GaN", "r²SCAN+rVV10": 392.1, "r²SCAN": 392.5, "PBEsol": 367.5, "LDA": 384.9, "HSE06": 398.1}, {"member": "Al0.75Sc0.25N", "r²SCAN+rVV10": 177.5, "r²SCAN": 184.5, "PBEsol": 136.7, "LDA": 136.4, "HSE06": 174.8}, {"member": "Al0.67Sc0.33N", "r²SCAN+rVV10": 148.2, "r²SCAN": 155.4, "PBEsol": 112.8, "LDA": 111.5, "HSE06": 146.5}], "agreement": {"margin": 2.0, "all methods": {"on_each_member's_sign": {"agree": 4, "disagree": 0}, "on_each_pair's_order": {"agree": 6, "disagree": 0}}, "r²SCAN against r²SCAN+rVV10": {"on_each_member's_sign": {"agree": 4, "disagree": 0}, "on_each_pair's_order": {"agree": 6, "disagree": 0}, "mean_difference": 4.95, "mean_absolute_difference_as_percent_of_the_mean_size": 2.0, "mean_absolute_difference_in_changes_between_members_as_percent_of_their_mean_size": 2.7}, "PBEsol against r²SCAN+rVV10": {"on_each_member's_sign": {"agree": 4, "disagree": 0}, "on_each_pair's_order": {"agree": 6, "disagree": 0}, "mean_difference": -35.0, "mean_absolute_difference_as_percent_of_the_mean_size": 14.2, "mean_absolute_difference_in_changes_between_members_as_percent_of_their_mean_size": 6.4}, "LDA against r²SCAN+rVV10": {"on_each_member's_sign": {"agree": 4, "disagree": 0}, "on_each_pair's_order": {"agree": 6, "disagree": 0}, "mean_difference": -29.9, "mean_absolute_difference_as_percent_of_the_mean_size": 12.2, "mean_absolute_difference_in_changes_between_members_as_percent_of_their_mean_size": 12.7}, "HSE06 against r²SCAN+rVV10": {"on_each_member's_sign": {"agree": 4, "disagree": 0}, "on_each_pair's_order": {"agree": 6, "disagree": 0}, "mean_difference": -0.65, "mean_absolute_difference_as_percent_of_the_mean_size": 1.5, "mean_absolute_difference_in_changes_between_members_as_percent_of_their_mean_size": 3.9}}}, {"quantity": "the barrier on the lowest free path found, in meV per formula unit", "methods_and_checks": ["DFT, from structures that the learned potential PET-MAD proposed. Each semilocal functional has its own relaxations, and any other method is a single point on those of r²SCAN+rVV10. A film is a bulk cell, strained from its own composition's stress-free wurtzite phase. A barrier is its top over the starting state, so it leaves out the larger climb from any lower structure on the way. On a free path the rows of atoms needn't reverse in step, so its barrier depends on the cell's size. The main method is r²SCAN+rVV10. The other methods have only the saddle that is highest in the main one. Barriers have no measured values. The nearest checks against measurements follow, for r²SCAN+rVV10. The steepest slope of a uniform reversal's energy against its polarisation, in stress-free cells, against alloy films' coercive fields: 4.0 times as large on 9 values (mark 50%). This missed our marks. In clamped AlScN it's 6 times. Films switch by nuclei and moving walls. That slope's relative changes, against those of coercive fields: the changes are 39% off; 12 of 14 go the right way. This met our marks."], "members": [{"member": "AlN", "r²SCAN+rVV10": 55.5, "r²SCAN": 51.5, "PBEsol": 55.5, "LDA": 57.9, "HSE06": 51.8}, {"member": "GaN", "r²SCAN+rVV10": 77.0, "r²SCAN": 72.4, "PBEsol": 71.7, "LDA": 76.8, "HSE06": 70.8}, {"member": "Al0.75Sc0.25N", "r²SCAN+rVV10": 47.5, "r²SCAN": 46.2, "PBEsol": 42.9, "LDA": 43.7, "HSE06": 45.5}, {"member": "Al0.67Sc0.33N", "r²SCAN+rVV10": 40.0, "r²SCAN": 39.0, "PBEsol": 36.0, "LDA": 37.0, "HSE06": 37.6}], "agreement": {"margin": 2.0, "all methods": {"on_each_member's_sign": {"agree": 4, "disagree": 0}, "on_each_pair's_order": {"agree": 6, "disagree": 0}}, "r²SCAN against r²SCAN+rVV10": {"on_each_member's_sign": {"agree": 4, "disagree": 0}, "on_each_pair's_order": {"agree": 6, "disagree": 0}, "mean_difference": -2.72, "mean_absolute_difference_as_percent_of_the_mean_size": 5.0, "mean_absolute_difference_in_changes_between_members_as_percent_of_their_mean_size": 11.3}, "PBEsol against r²SCAN+rVV10": {"on_each_member's_sign": {"agree": 4, "disagree": 0}, "on_each_pair's_order": {"agree": 6, "disagree": 0}, "mean_difference": -3.47, "mean_absolute_difference_as_percent_of_the_mean_size": 6.3, "mean_absolute_difference_in_changes_between_members_as_percent_of_their_mean_size": 13.9}, "LDA against r²SCAN+rVV10": {"on_each_member's_sign": {"agree": 4, "disagree": 0}, "on_each_pair's_order": {"agree": 6, "disagree": 0}, "mean_difference": -1.15, "mean_absolute_difference_as_percent_of_the_mean_size": 4.3, "mean_absolute_difference_in_changes_between_members_as_percent_of_their_mean_size": 18.0}, "HSE06 against r²SCAN+rVV10": {"on_each_member's_sign": {"agree": 4, "disagree": 0}, "on_each_pair's_order": {"agree": 6, "disagree": 0}, "mean_difference": -3.58, "mean_absolute_difference_as_percent_of_the_mean_size": 6.5, "mean_absolute_difference_in_changes_between_members_as_percent_of_their_mean_size": 11.7}}}, {"quantity": "the polarisation that reverses by the layered hexagonal structure, in μC/cm²", "methods_and_checks": ["DFT, from structures that the learned potential PET-MAD proposed. Each semilocal functional has its own relaxations, and any other method is a single point on those of r²SCAN+rVV10. A film is a bulk cell, strained from its own composition's stress-free wurtzite phase. The nearest checks against measurements follow, for r²SCAN+rVV10. The polarisation, against the remanent one of AlScN, AlBN, AlYN, AlGdN, GaScN and ZnMgO films: 7% off on 15 values (mark 10%); the changes are 37% off; 6 of 6 go the right way. This met our marks."], "members": [{"member": "AlN", "r²SCAN+rVV10": 113.3, "r²SCAN": 113.3, "PBEsol": 111.2, "LDA": 112.8}, {"member": "GaN", "r²SCAN+rVV10": 115.3, "r²SCAN": 115.0, "PBEsol": 114.7, "LDA": 116.8}, {"member": "Al0.75Sc0.25N", "r²SCAN+rVV10": 92.8, "r²SCAN": 93.6, "PBEsol": 89.1, "LDA": 89.3}, {"member": "Al0.67Sc0.33N", "r²SCAN+rVV10": 84.8, "r²SCAN": 85.8, "PBEsol": 81.1, "LDA": 81.0}], "agreement": {"margin": 0.3, "all methods": {"on_each_member's_sign": {"agree": 4, "disagree": 0}, "on_each_pair's_order": {"agree": 6, "disagree": 0}}, "r²SCAN against r²SCAN+rVV10": {"on_each_member's_sign": {"agree": 4, "disagree": 0}, "on_each_pair's_order": {"agree": 6, "disagree": 0}, "mean_difference": 0.375, "mean_absolute_difference_as_percent_of_the_mean_size": 0.5, "mean_absolute_difference_in_changes_between_members_as_percent_of_their_mean_size": 4.2}, "PBEsol against r²SCAN+rVV10": {"on_each_member's_sign": {"agree": 4, "disagree": 0}, "on_each_pair's_order": {"agree": 6, "disagree": 0}, "mean_difference": -2.52, "mean_absolute_difference_as_percent_of_the_mean_size": 2.5, "mean_absolute_difference_in_changes_between_members_as_percent_of_their_mean_size": 9.7}, "LDA against r²SCAN+rVV10": {"on_each_member's_sign": {"agree": 4, "disagree": 0}, "on_each_pair's_order": {"agree": 6, "disagree": 0}, "mean_difference": -1.57, "mean_absolute_difference_as_percent_of_the_mean_size": 2.3, "mean_absolute_difference_in_changes_between_members_as_percent_of_their_mean_size": 16.9}}}]}